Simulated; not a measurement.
{"title": "Cl* + H* → HCl(g), at two bonded surface atoms (Al–Cl and Sb–H) on AlSb(110)", "sort": "recombinative desorption", "process": "epitaxy on AlSb from the vapour, or its doping, pretreatment or contamination", "equation": "Cl* + H* → HCl(g)", "surface": "AlSb(110): unreconstructed, and the face of cleavage rather than the usual one of growth. It is clean but for the reacting site. The site is two bonded surface atoms (Al and Sb), of which the first bears Cl and the second H. In the equation, * marks a group on the surface.", "series": [{"series": "recombinative desorption, as the crystal changes (reaction: Cl* + H* → HCl(g); face: (110); cover of the other sites: none; site: two bonded surface atoms)", "what_changes": "the crystal", "here": "AlSb, at two bonded surface atoms (Al–Cl and Sb–H)"}, {"series": "recombinative desorption, as the reaction changes (crystal: AlSb; face: (110); cover of the other sites: none; site: two bonded surface atoms)", "what_changes": "the reaction", "here": "Cl* + H* → HCl(g), at two bonded surface atoms (Al–Cl and Sb–H)"}, {"series": "recombinative desorption, as the site changes (reaction: Cl* + H* → HCl(g); crystal: AlSb; face: (110); cover of the other sites: none)", "what_changes": "the site", "here": "at two bonded surface atoms (Al–Cl and Sb–H)"}], "method": {"slab": "The slab has 5 atomic layers, and was built at the bulk's r²SCAN+rVV10 lattice constants. Its lowest layer is held, as is the underside's ending of H. The top's reconstruction and cover were chosen, and weren't tested against others. For this record DFT relaxed all but the 24 held atoms of the slab's 74 (Al₃₀Sb₃₀H₁₃Cl), in a periodic cell of 13.06 by 12.32 Å at 90° (1.61 nm²) that is 25 Å high.", "dft": "Plane-wave PAW DFT in our DFT code, with a cutoff of 510 eV (around which the plane waves fade out), a 2×2 mesh of k-points shifted from Γ by 0.5 and 0.5 of a step, Gaussian smearing of 0.02 eV and a dipole correction. Each gas is one molecule in a box, at the same cutoff. Structures were converged on r²SCAN+rVV10's own forces, to 0.03 eV/Å unless a doubt says otherwise, by our optimiser, in which a learned potential only chooses the next point. Each energy is then a single point with a search for lower electronic states, magnetic ones included. The values in HSE06-D3(BJ), rev-vdW-DF2, RPBE and ωB97M-V are such single points on r²SCAN+rVV10's structures, and not those methods' own minima or saddles. RPBE has no dispersion term, so can put a state that dispersion binds, as it does a large adsorbed molecule, far too high.", "search": "Paths were searched with the potential PET-MAD (PET-MAD-S 1.6, learned from r²SCAN without spin), with D3(BJ) added. From 1 choice of reacting atoms it relaxed 95 poses with the bonds half made, tried to climb from 1 of them to saddles, and drove the bonds from 10 other starts, and found 11 paths, repeats included. One of the lowest paths was then tried in DFT. Each saddle has a negative curvature in DFT, and was followed down on both sides. A lower path, or another reaction altogether, may exist.", "zero_point_terms": "They are harmonic, from the vibrations of 8 atoms at and around the reacting bonds, with all the others held. Each is for r²SCAN+rVV10's own states, and needn't suit a method whose value is between others.", "warnings": "The optimiser's points go through the program's interface for dynamics, which can warn of a trajectory's energy whenever the search jumps to an unrelated structure. A real change of electronic state at a given structure shows against its single point, and is then listed as a doubt."}, "known_errors": ["This sort of step missed our check against measurements. Against 6 measured barriers to the desorption of H₂ from Si, Ge and diamond, and of HCl and HBr from Ge, with zero-point terms added and the lowest of our mechanisms for each, r²SCAN+rVV10 was off by 0.33 eV on average (15% of their mean size), and too high in 4. On the same structures the error was 0.34 eV (15%) in HSE06-D3(BJ), 0.43 eV (19%) in rev-vdW-DF2, 0.49 eV (21%) in RPBE. Of 8 differences over 0.3 eV between those cases, r²SCAN+rVV10 had the right sign in 8, and was off by 0.63 eV (39%) on average. Most of the references rest on desorption peaks with an assumed prefactor, and are uncertain by about 15%. The largest misses, on diamond, are each for one mechanism. ", "In 94 random steps of this kind, a second search with two to four times the tries found a path more than 0.1 eV lower, or one with no barrier, in 6, where barriers averaged 1.0 eV. Six slower ones hadn't ended, and neither search can find a mechanism that wasn't among its routes.", "On our structures, mostly of non-metals, VASP's single points repeated 133 of r²SCAN+rVV10's barriers to 0.008 eV on average (1% of their mean size), and 159 reaction energies to 0.012 eV (1%). A finer k-mesh moved such values by under 0.01 eV on average (under 1%), and by 0.17 eV at most.", "Energies are electronic ones, extrapolated to no smearing, with no zero-point, thermal or entropy terms and no spin–orbit coupling. They hold for this slab and coverage, and the slab's size wasn't varied for this case."], "reacting_bonds": {"site_and_mechanism": "the two groups join and leave", "bonds_to_form": ["Cl74–H73"], "bonds_to_break": ["Sb4–H73"], "bonds_free_to_break_or_stay": ["Al8–Cl74"]}, "outcome": "One saddle was found on the path. The path's largest rise is from the surface before the step to the products apart.", "values": [{"quantity": "barrier", "definition": "The energy of the saddle less that of the surface before the step. The path itself starts 0.36 eV above the latter, and no barrier between those two was calculated.", "eV": {"r²SCAN+rVV10": 1.45, "HSE06-D3(BJ)": 1.52, "rev-vdW-DF2": 1.34, "RPBE": 1.33, "ωB97M-V": 1.74}, "agreement": "The slab's 4 methods with dispersion span 0.40 eV, or 28% of r²SCAN+rVV10's value.", "zero_point_term_to_add_eV": {"r²SCAN+rVV10": -0.09}}, {"quantity": "reverse barrier", "definition": "The energy of the saddle less that of the path's end.", "eV": {"r²SCAN+rVV10": 0.15, "HSE06-D3(BJ)": 0.25, "rev-vdW-DF2": 0.14, "RPBE": 0.15, "ωB97M-V": 0.45}, "agreement": "The slab's 4 methods with dispersion span 0.31 eV, or 207% of r²SCAN+rVV10's value.", "zero_point_term_to_add_eV": {"r²SCAN+rVV10": -0.09}}, {"quantity": "largest rise", "definition": "Each method's own largest rise from one state to a later one, between the reactants and the products, among the states that it calculated. In r²SCAN+rVV10 it's from the surface before the step to the products apart.", "eV": {"r²SCAN+rVV10": 1.67, "HSE06-D3(BJ)": 1.71, "rev-vdW-DF2": 1.51, "RPBE": 1.33, "ωB97M-V": 1.74}, "agreement": "The slab's 4 methods with dispersion span 0.23 eV, or 14% of r²SCAN+rVV10's value.", "zero_point_term_to_add_eV": {"r²SCAN+rVV10": -0.03}}, {"quantity": "reaction energy", "definition": "The energy of the products apart less that of the surface before the step. It's negative where the step releases energy. The surface after is the lowest of 2 relaxed forms.", "eV": {"r²SCAN+rVV10": 1.67, "HSE06-D3(BJ)": 1.71, "rev-vdW-DF2": 1.51, "RPBE": 1.14, "ωB97M-V": 1.72}, "agreement": "The slab's 4 methods with dispersion agree on the sign, and span 0.21 eV, or 13% of r²SCAN+rVV10's value. RPBE, without dispersion, has the same sign as r²SCAN+rVV10.", "zero_point_term_to_add_eV": {"r²SCAN+rVV10": -0.03}}, {"quantity": "reaction energy before anything leaves", "definition": "The energy of the path's end less that of the surface before the step.", "eV": {"r²SCAN+rVV10": 1.3, "HSE06-D3(BJ)": 1.28, "rev-vdW-DF2": 1.21, "RPBE": 1.18, "ωB97M-V": 1.29}, "agreement": "The slab's 4 methods with dispersion agree on the sign, and span 0.09 eV, or 7% of r²SCAN+rVV10's value. RPBE, without dispersion, has the same sign as r²SCAN+rVV10.", "zero_point_term_to_add_eV": {"r²SCAN+rVV10": 0.0}}, {"quantity": "desorption energy of what leaves", "definition": "The energy of the products apart less that of the path's end. It includes the surface's relaxation afterwards, and no barrier to it was searched for.", "eV": {"r²SCAN+rVV10": 0.37, "HSE06-D3(BJ)": 0.43, "rev-vdW-DF2": 0.3, "RPBE": -0.04, "ωB97M-V": 0.43}, "agreement": "The slab's 4 methods with dispersion agree on the sign, and span 0.13 eV, or 35% of r²SCAN+rVV10's value. RPBE, without dispersion, has the opposite sign to r²SCAN+rVV10.", "zero_point_term_to_add_eV": {"r²SCAN+rVV10": -0.03}}], "rate_constants": {"about": "log₁₀ of rates in s⁻¹ over one saddle at one site, by harmonic transition-state theory. Each takes its method's energies, and r²SCAN+rVV10's quantum vibrations of the atoms that the zero-point terms cover, with those under 50 cm⁻¹ raised to that. The spread is that of the methods with dispersion. It isn't the whole error, since tunnelling, other paths, anharmonic motion and the other atoms' entropy are left out. None is given where a barrier is too low for the theory, or from a molecule that the method binds by under 3kT. They haven't been checked against measurements, and aren't rates of growth or etching.", "tables": [{"of": "From the surface before the step over the saddle. The products lie above this saddle, so the whole step can be far slower.", "rates": [{"celsius": 400, "log10_per_second": {"r²SCAN+rVV10": 2.7, "HSE06-D3(BJ)": 2.2, "rev-vdW-DF2": 3.5, "RPBE": 3.6, "ωB97M-V": 0.6}, "spread_in_decades": 2.9}, {"celsius": 550, "log10_per_second": {"r²SCAN+rVV10": 4.6, "HSE06-D3(BJ)": 4.2, "rev-vdW-DF2": 5.3, "RPBE": 5.4, "ωB97M-V": 2.9}, "spread_in_decades": 2.4}, {"celsius": 700, "log10_per_second": {"r²SCAN+rVV10": 6.0, "HSE06-D3(BJ)": 5.6, "rev-vdW-DF2": 6.5, "RPBE": 6.6, "ωB97M-V": 4.5}, "spread_in_decades": 2.0}]}, {"of": "Backwards from the path's end over the saddle. The molecule can desorb instead, so this doesn't rank gases by how readily they react.", "rates": [{"celsius": 400, "log10_per_second": {"r²SCAN+rVV10": 11.1, "HSE06-D3(BJ)": 10.4, "rev-vdW-DF2": 11.2, "RPBE": null, "ωB97M-V": 8.9}, "spread_in_decades": 2.3}, {"celsius": 550, "log10_per_second": {"r²SCAN+rVV10": 11.2, "HSE06-D3(BJ)": 10.6, "rev-vdW-DF2": 11.3, "RPBE": null, "ωB97M-V": 9.4}, "spread_in_decades": 1.9}, {"celsius": 700, "log10_per_second": {"r²SCAN+rVV10": 11.3, "HSE06-D3(BJ)": 10.8, "rev-vdW-DF2": 11.4, "RPBE": null, "ωB97M-V": 9.8}, "spread_in_decades": 1.6}]}]}, "states": {"about": "All of these are r²SCAN+rVV10's, unless a key names another method. An atom's number is its place in the cell, and a bonded neighbour is any atom within about 1.3 times the sum of the covalent radii, which at a saddle can be a mere contact. Energies count from the surface before the step, with any arriving gas far away. An imaginary wavenumber is from DFT's curvature along a direction that the optimiser's model gave, so its size is a lower limit. Stiff vibrations are the harmonic ones above 1300 cm⁻¹, of the atoms around the reacting bonds alone. A slab's gap and edges are those of the whole thin slab at its k-points, surface states and underside included, so they aren't the material's own. Those points omit Γ, so they can overstate even the slab's gap, and serve only to compare states. Where a molecule has no bound empty level, its LUMO is a state of its box. The dipole is the whole cell's, and is positive where its positive end is on top.", "in_order": [{"state": "the surface before the step", "is": "a minimum", "energy_eV": 0.0, "lengths_Å": {"Cl74–H73": 4.44, "Sb4–H73": 1.7, "Al8–Cl74": 2.13}, "stiff_vibrations_per_cm": [1947], "bonded_neighbours_Å": {"Sb4": "H73 1.70, Al7 2.66, Al16 2.69, Al8 2.75", "Al8": "Cl74 2.13, Sb5 2.66, Sb20 2.67, Sb4 2.75", "H73": "Sb4 1.70", "Cl74": "Al8 2.13"}, "bader_charges_e": {"Sb4": -0.97, "Al8": 2.02, "H73": -0.27, "Cl74": -0.85}, "gap_eV": {"r²SCAN+rVV10": 1.5, "HSE06-D3(BJ)": 1.83}, "band_edges_from_the_vacuum_eV": {"r²SCAN+rVV10": {"highest_filled": -5.49, "lowest_empty": -3.99}, "HSE06-D3(BJ)": {"highest_filled": -5.66, "lowest_empty": -3.83}}, "dipole_e_Å": 0.0}, {"state": "the path's start", "is": "a minimum", "energy_eV": 0.36, "lengths_Å": {"Cl74–H73": 3.13, "Sb4–H73": 1.78, "Al8–Cl74": 2.12}, "other_bonds_since_the_reactants": "Al8–H73 formed"}, {"state": "the saddle", "is": "a saddle", "energy_eV": 1.45, "lengths_Å": {"Cl74–H73": 1.53, "Sb4–H73": 2.09, "Al8–Cl74": 2.37}, "angles_deg": {"Sb4–H73–Cl74": 165, "Al8–Cl74–H73": 59}, "imaginary_wavenumber_per_cm": 499, "bonded_neighbours_Å": {"Sb4": "H73 2.09, Al7 2.66, Al16 2.70, Al8 2.80", "Al8": "Cl74 2.37, Sb20 2.64, Sb5 2.65, Sb4 2.80", "H73": "Cl74 1.53, Sb4 2.09", "Cl74": "H73 1.53, Al8 2.37"}, "bader_charges_e": {"Sb4": -1.39, "Al8": 1.84, "H73": 0.14, "Cl74": -0.58}, "gap_eV": {"r²SCAN+rVV10": 1.49, "HSE06-D3(BJ)": 1.82}, "dipole_e_Å": 0.13}, {"state": "the path's end", "is": "a minimum", "energy_eV": 1.3, "lengths_Å": {"Cl74–H73": 1.29, "Sb4–H73": 3.2, "Al8–Cl74": 2.66}, "stiff_vibrations_per_cm": [2835], "bonded_neighbours_Å": {"Sb4": "Al7 2.64, Al8 2.67, Al16 2.68", "Al8": "Sb20 2.64, Sb5 2.65, Sb4 2.67, Cl74 2.66", "H73": "Cl74 1.29", "Cl74": "H73 1.29, Al8 2.66"}, "bader_charges_e": {"Sb4": -1.63, "Al8": 1.75, "H73": 0.33, "Cl74": -0.36}, "gap_eV": {"r²SCAN+rVV10": 1.48, "HSE06-D3(BJ)": 1.8}, "dipole_e_Å": 0.39}, {"state": "the surface after the step", "is": "a minimum", "bonded_neighbours_Å": {"Sb4": "Al7 2.64, Al8 2.64, Al16 2.68", "Al8": "Sb20 2.63, Sb4 2.64, Sb5 2.64"}, "bader_charges_e": {"Sb4": -1.59, "Al8": 1.65}, "gap_eV": {"r²SCAN+rVV10": 1.43, "HSE06-D3(BJ)": 1.76}, "band_edges_from_the_vacuum_eV": {"r²SCAN+rVV10": {"highest_filled": -5.35, "lowest_empty": -3.91}, "HSE06-D3(BJ)": {"highest_filled": -5.5, "lowest_empty": -3.75}}, "dipole_e_Å": 0.15}, {"state": "the leaving gas", "is": "a molecule of HCl", "lengths_Å": {"Cl74–H73": 1.28}, "stiff_vibrations_per_cm": [2970], "bonded_neighbours_Å": {"H73": "Cl74 1.28", "Cl74": "H73 1.28"}, "bader_charges_e": {"H73": 0.29, "Cl74": -0.29}, "homo_lumo_gap_eV": {"r²SCAN+rVV10": 7.77, "HSE06-D3(BJ)": 8.29}}]}, "structures": {"about": "Positions in Å of the reacting groups and the atoms that hold them, with the vacuum along +z. The slab is periodic in its plane, so two bonded atoms may be printed a cell apart. The minima and saddles are r²SCAN+rVV10's.", "the path's start": "Sb4 2.06 4.30 16.31; Sb5 6.52 4.30 16.39; Al7 -0.13 5.60 15.56; Al8 4.74 6.20 16.07; Al16 2.13 2.98 13.95; Sb20 4.40 7.66 13.88; H73 3.08 5.54 15.54; Cl74 4.30 7.27 17.84", "the saddle": "Sb4 2.13 4.29 16.35; Sb5 6.52 4.29 16.37; Al7 -0.05 5.60 15.59; Al8 4.42 5.81 15.82; Al16 2.22 3.03 13.96; Sb20 4.34 7.62 13.90; H73 3.01 5.92 17.30; Cl74 3.96 7.01 17.80", "the path's end": "Sb4 2.19 4.35 16.35; Sb5 6.54 4.33 16.36; Al7 0.00 5.61 15.58; Al8 4.38 5.74 15.74; Al16 2.18 3.04 14.02; Sb20 4.36 7.64 13.90; H73 3.32 6.56 18.36; Cl74 4.30 7.28 17.91"}, "run_times": ["relaxations with the learned potential PET-MAD and D3(BJ) (74 atoms): 24 s on 8 vCPUs (AMD EPYC).", "search for the step's paths with the learned potential PET-MAD and D3(BJ) (74 atoms): 548 s on 16 vCPUs (AMD EPYC).", "r²SCAN+rVV10 relaxation in our DFT code, with the learned potential PET-MAD choosing the steps, 3 runs (72 to 74 atoms): 46 to 198 s each on 16 vCPUs (AMD EPYC, Intel Xeon).", "r²SCAN+rVV10 single point in our DFT code, with a search for lower electronic states, 7 runs (72 to 74 atoms): 89 to 288 s each on 16 vCPUs (AMD EPYC, Intel Xeon).", "r²SCAN+rVV10 search for saddles and their ends in our DFT code, with the learned potential PET-MAD choosing the steps (74 atoms): 307 s on 16 vCPUs (AMD EPYC).", "r²SCAN+rVV10 relaxation of a molecule in our DFT code, with the learned potential PET-MAD choosing the steps (2 atoms): 13 s on 8 vCPUs (AMD EPYC).", "r²SCAN+rVV10 single point of a molecule in our DFT code, with a search for lower electronic states (2 atoms): 28 s on 8 vCPUs (Intel Xeon).", "rev-vdW-DF2 single point of a molecule in our DFT code, with a search for lower electronic states (2 atoms): 31 s on 8 vCPUs (Intel Xeon).", "RPBE single point of a molecule in our DFT code, with a search for lower electronic states (2 atoms): 21 s on 8 vCPUs (Intel Xeon).", "HSE06-D3(BJ) single point of a molecule in our DFT code, with a search for lower electronic states (2 atoms): 34 s on 8 vCPUs (Intel Xeon).", "ωB97M-V single point of a molecule in our DFT code, with a search for lower electronic states (2 atoms): 76 s on 8 vCPUs (Intel Xeon).", "rev-vdW-DF2 single point in our DFT code, with a search for lower electronic states (74 atoms): 55 s on 16 vCPUs (AMD EPYC).", "RPBE single point in our DFT code, with a search for lower electronic states (74 atoms): 49 s on 16 vCPUs (AMD EPYC).", "HSE06-D3(BJ) single point in our DFT code, with a search for lower electronic states (74 atoms): 25 s on one H100.", "ωB97M-V single point in our DFT code, with a search for lower electronic states (74 atoms): 56 s on one H100.", "rev-vdW-DF2 single points on 3 structures in our DFT code, with a search for lower electronic states (74 atoms): 521 s on 16 vCPUs (Intel Xeon).", "RPBE single points on 3 structures in our DFT code, with a search for lower electronic states (74 atoms): 128 s on 16 vCPUs (AMD EPYC).", "HSE06-D3(BJ) single points on 3 structures in our DFT code, with a search for lower electronic states (74 atoms): 64 s on one H100.", "ωB97M-V single points on 3 structures in our DFT code, with a search for lower electronic states (74 atoms): 174 s on one H100.", "r²SCAN+rVV10 force constants by finite differences in our DFT code, 4 runs (72 to 74 atoms): 397 to 1,121 s each on 16 vCPUs (AMD EPYC, Intel Xeon).", "r²SCAN+rVV10 force constants by finite differences in our DFT code (2 atoms): 58 s on 8 vCPUs (Intel Xeon)."]}